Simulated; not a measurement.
{"formula": "Rb2CuBr3Cl", "space_group": "Immm", "property": "magnetocrystalline anisotropy and orbital moments", "method": {"name": "r²SCAN with spin–orbit coupling, by second variation with a local stand-in for r²SCAN's exchange–correlation kernel in the spins' response", "program": "dft", "known_error": "On 20 ferromagnetic metals in our tests, given their measured structures and orders, it had the measured easy direction for 15 and the anisotropy constant within a factor of two for 10, but another order can reverse its sign."}, "notes": ["These values belong to the calculated collinear order, which may well not be the real one, and another order would have others.", "The finest k-mesh has 1,944 points, with 121 empty bands and a smearing of 0.1 eV.", "An element's sites are numbered as they come in the structure.", "The remaining notes are on the crystal's structure and ground state.", "r²SCAN+U+rVV10 can choose the wrong magnetic order, or give one to a crystal that really has none."], "caution": "Some of these results are doubtful; see the notes after them.", "structure": {"cell": {"a": 4.997, "b": 5.139, "c": 16.402}, "sites": [["Rb", "4i", 0, 0, 0.3622], ["Cu", "2a", 0, 0, 0], ["Br", "2d", 0.5, 0, 0.5], ["Br", "4i", 0, 0, 0.154], ["Cl", "2b", 0, 0.5, 0.5]], "relaxed_in": "r²SCAN+U+rVV10 (U = 3 eV on Cu)", "starting_structure": "a calculated one from the Alexandria database"}, "values": {"anisotropy_constant_MJ_per_m3": null}, "ground_state": {"method": "r²SCAN+U+rVV10", "program": "dft", "energy_above_hull_meV_per_atom": 31, "magnetic_order": "ferromagnetic", "kind_of_order_is_decided_in_this_method": false}, "notes_on_the_results": {"notes": ["None of the figures below is given as a value, since it is an oxide or a halide that comes out as a metal, which is often false and then spoils the anisotropy.", "Spin–orbit coupling is added to the collinear state by second variation. In r²SCAN the spin moments within atomic spheres are Cu 0.49, Br1 0.08, Br2 0.08, Cl 0.09 μB. This calculation leaves out the U, so its moments and gap differ from the ground state's. The net spin moment gives μ₀M = 0.05 T.", "The easiest direction comes out as c. Spins along a cost 0.065 meV per magnetic atom more, and along b, the hardest, 0.104. The barrier between the first two is K = 0.050 MJ/m³, to within about 0.004 from the k-points and their smearing.", "Orbital moments within atomic spheres, in second variation, with the spins along c and then along a, and positive where parallel to the atom's spin: Cu 0.024 and 0.033; Br1 0.011 and 0.006; Br2 0.001 and 0.009 μB.", "The remaining notes are on the crystal's structure and ground state.", "The magnetic order is undecided, since the lowest states are too close to rank with confidence.", "The crystal comes out as a metal with its U, which suits insulators: a U favours moments, and an order of charges or orbitals that would open a gap can be missed."]}, "run_times": {"this_property": ["r²SCAN single point with force-theorem magnetic anisotropy, 2 runs (7 atoms, 243 k-points, spin-polarised): 43 s and 2.8 min (1,944-point k-mesh for the non-self-consistent bands) on 16 vCPUs (Intel Xeon).", "pymatgen, Ewald sums of magnetic dipoles: 1 s on 4 vCPUs (AMD EPYC).", "Together these used 57 vCPU-minutes."]}}